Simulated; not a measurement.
{"formula": "Nd2(CN2)3", "space_group": "C2/m", "property": "effective masses", "method": {"name": "r²SCAN without spin–orbit coupling or phonons, as the bare bands' conductivity masses, averaged over each edge's carriers at 300 K", "program": "Our DFT code and BoltzTraP2 26.3.1", "known_error": "We have no test with 4f electrons in the core, and in our tests against HSE06 with spin–orbit coupling, r²SCAN's mean masses were 8% off for the electrons of 12 semiconductors and 13% off for the holes of nine, which were mostly too light."}, "notes": ["A carrier's mass is the harmonic mean over directions.", "The distance to the next band is the least at one k-point, among the states within 0.1 eV of the edge.", "Real 4f levels, which are left out, can lie within the gap, and then take the place of a band edge.", "Coordinates of k are in the reciprocal axes of the conventional cell.", "The remaining notes are on the crystal's structure and ground state.", "Nd is calculated as trivalent, with its 4f electrons held in the core, so their moment and levels are left out. Its PAW file is pslibrary's, regenerated with an added f projector that was set by agreement with VASP.", "The gap in r²SCAN is usually too narrow, but the 4f levels that are left out, above all Pr's and Tb's, can really lie inside a wide gap, and make the real one narrower still."], "caution": "The crystal's structure or ground state is in some doubt; see the notes after the results.", "structure": {"cell": {"a": 14.833, "b": 3.969, "c": 5.326, "beta": 96.22}, "sites": [["Nd", "4i", 0.1348, 0, 0.5731], ["C", "2a", 0, 0, 0], ["C", "4i", 0.3278, 0, 0.9046], ["N", "4i", 0.011, 0, 0.231], ["N", "4i", 0.3107, 0, 0.6714], ["N", "4i", 0.3418, 0, 0.1328]], "relaxed_in": "r²SCAN", "starting_structure": "a calculated one, made by putting other elements into a structure from the Materials Project or the Crystallography Open Database and relaxing it with the learned potential PET-OMat"}, "values": {"electron_mass_mₑ": 0.8, "electron_masses_by_direction_mₑ": {"normal to the ab plane": 0.33, "along b": 2.5, "along a": 3.6}, "electron_density_of_states_mass_mₑ": 2.1, "effective_density_of_conduction_states_at_300_K_per_cm3": 7.8e+19, "conduction_bottom_at": "near k = (1, 0.36, 0)", "distance_to_the_next_conduction_band_eV": 1.09, "hole_mass_mₑ": 2.1, "hole_masses_by_direction_mₑ": {"at 3° from c": 0.85, "along b": 5.1, "at 3° from the normal to the bc plane": 19}, "hole_density_of_states_mass_mₑ": 4.1, "effective_density_of_valence_states_at_300_K_per_cm3": 2.1e+20, "valence_top_at": "zone-boundary point k = (1, 0, 0)", "distance_to_the_next_valence_band_eV": 0.37}, "ground_state": {"method": "r²SCAN", "program": "our DFT code", "energy_above_hull_meV_per_atom": 0, "magnetic_order_without_4f_moments": "none"}, "notes_on_the_results": {"notes": ["The remaining notes are on the crystal's structure and ground state.", "Learned potentials relaxed some other structures of this formula and put them higher, and DFT didn't calculate them, so one may still be lower."]}, "run_times": {"this_property": ["Our DFT code, r²SCAN single point with band energies, 2 runs (11 atoms, 72 k-points): 11 s (bands at 1 k-point) and 12 s (bands at 104 k-points) on 4 vCPUs (Intel Xeon).", "Our DFT code, r²SCAN single point with band energies, 4 runs (11 atoms, 72 k-points): from 11 s (bands at 320 k-points) to 24 s (bands at 255 k-points) on 16 vCPUs, summing to 61 s.", "BoltzTraP2, band interpolation and Boltzmann transport (11 atoms, 3 bands, 606 irreducible k-points): 7 s on 4 vCPUs (AMD EPYC).", "Together these used 18 vCPU-minutes."]}}